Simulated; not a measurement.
{"material": "amorphous SiO₂/largely crystalline HfO₂ with an oxide layer of 50% Bi and 50% La", "family": "dipole layers between amorphous silica and largely crystalline hafnia", "design": {"dopant": "La", "codopant": "Bi", "share": 50}, "added_cations_1e14_per_cm2": {"Bi": 3.63, "La": 3.63}, "method": "Learned potentials made this structure. NEP89 quenched the two films, and PET-MAD relaxed them, and then, with every mass set to 25 u, melted the middle of the stack at 5000 K, held it at 3200 K for 4.5 ps, cooled it to 1400 K in 9 ps and then to 100 K, and relaxed it. r²SCAN at 500 eV (PAW, Γ point, dipole correction) then relaxed it for up to 12 steps, towards 0.12 eV/Å. Atoms tagged 0 stayed where the potentials put them, and those tagged 2 moved as one body. The undoped stacks' and crystalline oxides' values were calculated beforehand in the DFT code, with the same PAW files. A threshold shift is the vacuum step of a blank, which is the same stack with a layer of HfO₂, less this stack's.", "check_against_measurements": "This method missed its check: for six elements, differences between mean shifts were 0.32 V off, where 0.25 was allowed and predicting no change gives 0.44. That supports a large change's direction, and not its size. The other quantities are unchecked. No measured shift was compared for Bi.", "limits": "There is no silicon channel, gate metal or fixed charge, and the layer was put at the interface by hand. The potentials have no explicit long-range electrostatics. PET-MAD's energies favour large dipoles more than r²SCAN's do, so it probably exaggerates differences between layers. The slab's free faces can set its gap. The melt's height is fixed by an assumed volume for each oxide, which the added thickness mostly repeats.", "note": "This is one small glass. Its step scatters from glass to glass by 0.6 to 1.2 V, depending on the layer, so only the mean of many is a prediction. A state's shares are as the DFT code divides it among the atoms, and another division would give other shares.", "zero_of_the_shifts": "The blank only adds HfO₂ to HfO₂, which should shift nothing, yet its vacuum step lies 0.26 ± 0.05 V from that of the stack with no layer, for an unknown cause. So the zero of these shifts is unsure by about that much, and those from the blank were mostly more negative than the measured ones.", "threshold_shift_of_all_cells_V": {"mean": -0.727, "standard_error": 0.077, "cells": 128, "mean_from_the_stack_with_no_layer": -0.463}, "r2SCAN": {"vacuum_step_hafnia_less_silica_eV": -2.239, "slab_gap_eV": 3.047, "highest_filled_state_shares": {"O": 0.8, "Si": 0.04, "Hf": 0.0, "Bi": 0.15, "La": 0.0}, "lowest_empty_state_shares": {"O": 0.42, "Si": 0.03, "Hf": 0.02, "Bi": 0.52, "La": 0.01}, "threshold_shift_V": 1.692, "largest_force_left_eV_per_angstrom": 0.108, "dopants": {"Bi": {"effective_coordination_number": 3.43, "oxygen_bond_angstrom": 2.181, "share_of_its_oxygens_on_Si": 0.71, "share_of_its_oxygens_on_Hf": 0.21}, "La": {"effective_coordination_number": 5.62, "oxygen_bond_angstrom": 2.447, "share_of_its_oxygens_on_Si": 0.52, "share_of_its_oxygens_on_Hf": 0.48}}, "Si_O_Si_bridges": 40, "oxygens_on_one_Si": 17, "O_O_bonds": 0}, "structure_from_the_learned_potentials": {"cell_angstrom": [10.5, 10.5, 30.0], "elements": "O O Si Si O O O O O Si O O O Si Si Si O O Si O Si O O Si O Si O Si O O O O O O O Si Si O Si O Si Si Si O O O Si Si O Si O O O O Si O O Si O O O O O O Si O O O O O Si O Hf O O O O Hf Hf Hf O O O O O Hf O Hf O Hf O O O O Hf Hf O O Hf O O O Hf Hf Hf O O O O Hf O O Hf O O Hf Hf O O O O O O O O Hf O Hf O O O O Hf O O O Hf Hf O Hf O O Hf O O O O Bi O Bi O Bi La Bi O La O O O La O O O La", "tags": "01011100010100111110101100111011011000000010000101000001101110110101001122121222111121212111222212121112122211222112112212211112111212212221121211111111111111111111", "positions_angstrom": [[4.548, 9.423, 6.441], [9.845, 3.646, 9.413], [1.286, 8.733, 9.05], [1.505, 1.148, 10.052], [1.434, 1.04, 15.919], [4.927, 2.599, 11.692], [8.358, 1.677, 8.611], [8.595, 7.397, 7.904], [8.01, 4.345, 7.716], [4.835, 5.371, 10.043], [7.079, 8.586, 5.951], [0.476, 1.576, 11.292], [4.397, 6.359, 8.828], [4.321, 5.8, 7.331], [2.014, 6.677, 14.328], [2.777, 0.555, 15.044], [8.761, 8.518, 10.358], [2.153, 5.753, 12.986], [3.005, 5.034, 16.43], [0.946, 1.65, 8.593], [9.329, 7.339, 9.382], [2.76, 8.645, 8.362], [5.929, 1.408, 9.854], [10.082, 4.714, 10.576], [8.089, 6.135, 5.725], [7.242, 4.876, 6.371], [7.404, 10.402, 11.819], [4.44, 2.32, 9.997], [2.03, 7.7, 11.239], [6.336, 0.711, 5.469], [3.372, 7.469, 14.7], [1.127, 5.143, 10.675], [6.229, 2.314, 7.508], [5.379, 5.777, 13.329], [6.203, 5.803, 10.769], [0.662, 1.818, 6.982], [0.393, 9.435, 6.375], [3.767, 2.085, 8.443], [6.037, 2.273, 5.911], [2.039, 2.406, 6.406], [8.977, 3.139, 8.18], [6.831, 1.205, 8.509], [0.113, 2.548, 12.538], [0.237, 0.528, 6.076], [6.647, 10.227, 7.888], [4.456, 2.57, 5.77], [3.451, 2.866, 7.025], [8.07, 8.925, 11.85], [1.895, 8.942, 5.933], [2.188, 6.133, 11.403], [9.952, 2.892, 6.897], [6.951, 3.549, 5.399], [3.434, 4.455, 7.307], [9.718, 8.455, 5.782], [8.378, 7.651, 6.317], [7.773, 5.273, 12.959], [2.93, 1.727, 10.598], [3.227, 8.516, 6.788], [9.784, 3.823, 11.918], [3.144, 6.539, 17.116], [0.799, 7.689, 14.204], [3.613, 6.975, 6.461], [3.76, 1.821, 14.862], [4.949, 3.859, 9.574], [6.135, 9.835, 6.39], [9.106, 5.961, 10.244], [0.512, 7.299, 9.226], [9.628, 1.947, 13.693], [0.296, 9.447, 7.988], [5.799, 5.492, 6.765], [6.613, 6.202, 12.293], [1.417, 9.998, 10.124], [1.467, 0.092, 23.071], [5.302, 8.846, 22.592], [7.439, 0.128, 17.107], [0.098, 0.095, 24.544], [1.212, 5.424, 18.985], [9.304, 1.841, 24.172], [1.466, 7.092, 23.07], [9.304, 8.84, 24.174], [8.445, 7.538, 17.447], [0.876, 3.592, 20.864], [3.775, 2.097, 18.664], [6.074, 8.118, 15.914], [5.347, 7.095, 24.55], [4.208, 8.175, 16.347], [8.158, 0.091, 24.6], [5.066, 5.311, 20.52], [2.579, 1.842, 22.788], [10.448, 5.506, 20.474], [2.306, 3.772, 17.148], [2.384, 10.298, 13.727], [0.099, 7.094, 24.545], [8.158, 3.592, 24.598], [4.051, 8.84, 24.175], [6.715, 7.092, 23.076], [6.391, 3.617, 20.839], [0.051, 5.347, 22.587], [7.582, 0.262, 19.129], [7.827, 1.842, 22.788], [1.304, 7.073, 20.96], [6.497, 0.172, 20.926], [7.436, 3.655, 18.952], [1.466, 3.592, 23.071], [5.164, 8.834, 20.419], [8.158, 7.091, 24.601], [5.347, 0.094, 24.549], [7.827, 5.343, 22.787], [1.07, 1.958, 18.878], [4.93, 1.837, 20.454], [7.829, 8.841, 22.788], [5.347, 3.594, 24.55], [4.051, 5.341, 24.176], [4.404, 4.529, 15.771], [6.252, 1.833, 18.871], [4.052, 1.84, 24.177], [7.709, 6.965, 19.181], [6.475, 7.03, 20.955], [0.052, 8.846, 22.588], [5.301, 5.346, 22.593], [3.971, 7.161, 20.66], [0.098, 3.593, 24.543], [2.906, 3.592, 24.598], [3.771, 3.481, 20.84], [9.422, 10.272, 19.797], [10.435, 1.674, 20.437], [6.344, 5.458, 18.893], [6.716, 0.091, 23.077], [3.999, 0.01, 20.352], [8.697, 2.164, 19.597], [9.299, 7.32, 20.39], [2.906, 0.091, 24.599], [2.646, 6.987, 19.138], [0.051, 1.846, 22.586], [2.58, 8.842, 22.784], [7.224, 3.5, 17.007], [9.303, 5.342, 24.173], [6.715, 3.592, 23.076], [5.3, 1.847, 22.592], [2.407, 3.588, 19.222], [6.758, 8.846, 19.139], [2.906, 7.091, 24.598], [0.163, 8.824, 20.462], [2.579, 5.342, 22.786], [9.194, 8.896, 12.994], [4.037, 8.525, 18.453], [1.826, 5.377, 15.325], [6.736, 4.999, 14.888], [3.628, 5.434, 11.115], [8.011, 8.898, 15.951], [1.303, 8.581, 18.846], [0.859, 9.146, 12.63], [3.839, 3.722, 13.321], [0.421, 2.78, 15.414], [6.251, 3.032, 14.247], [2.508, 0.119, 18.451], [3.707, 5.183, 19.068], [6.949, 7.784, 12.242], [1.402, 2.976, 13.49], [5.506, 2.118, 16.49], [8.852, 5.034, 19.382], [1.195, 0.09, 20.943], [3.554, 10.107, 16.201], [7.127, 2.058, 12.142]]}, "structure_after_r2SCAN": {"cell_angstrom": [10.5, 10.5, 30.0], "elements": "O O Si Si O O O O O Si O O O Si Si Si O O Si O Si O O Si O Si O Si O O O O O O O Si Si O Si O Si Si Si O O O Si Si O Si O O O O Si O O Si O O O O O O Si O O O O O Si O Hf O O O O Hf Hf Hf O O O O O Hf O Hf O Hf O O O O Hf Hf O O Hf O O O Hf Hf Hf O O O O Hf O O Hf O O Hf Hf O O O O O O O O Hf O Hf O O O O Hf O O O Hf Hf O Hf O O Hf O O O O Bi O Bi O Bi La Bi O La O O O La O O O La", "tags": "01011100010100111110101100111011011000000010000101000001101110110101001122121222111121212111222212121112122211222112112212211112111212212221121211111111111111111111", "positions_angstrom": [[4.548, 9.423, 6.441], [9.833, 3.627, 9.425], [1.286, 8.733, 9.05], [1.493, 1.136, 10.051], [1.412, 0.875, 15.923], [4.921, 2.582, 11.671], [8.358, 1.677, 8.611], [8.595, 7.397, 7.904], [8.01, 4.345, 7.716], [4.811, 5.361, 10.047], [7.079, 8.586, 5.951], [0.458, 1.579, 11.278], [4.397, 6.359, 8.828], [4.321, 5.8, 7.331], [1.906, 6.552, 14.347], [2.739, 0.378, 15.038], [8.75, 8.48, 10.384], [2.122, 5.641, 13.012], [2.894, 4.868, 16.412], [0.946, 1.65, 8.593], [9.326, 7.325, 9.383], [2.76, 8.645, 8.362], [5.92, 1.402, 9.845], [10.047, 4.687, 10.593], [8.089, 6.135, 5.725], [7.242, 4.876, 6.371], [7.424, 10.38, 11.791], [4.433, 2.314, 9.986], [1.954, 7.645, 11.331], [6.336, 0.711, 5.469], [3.252, 7.343, 14.757], [1.095, 5.096, 10.708], [6.229, 2.314, 7.508], [5.321, 5.72, 13.348], [6.175, 5.758, 10.804], [0.662, 1.818, 6.982], [0.393, 9.435, 6.375], [3.767, 2.085, 8.443], [6.037, 2.273, 5.911], [2.039, 2.406, 6.406], [8.977, 3.139, 8.18], [6.831, 1.205, 8.509], [0.058, 2.508, 12.54], [0.237, 0.528, 6.076], [6.647, 10.227, 7.888], [4.456, 2.57, 5.77], [3.451, 2.866, 7.025], [8.008, 8.873, 11.85], [1.895, 8.942, 5.933], [2.152, 6.08, 11.443], [9.952, 2.892, 6.897], [6.951, 3.549, 5.399], [3.434, 4.455, 7.307], [9.718, 8.455, 5.782], [8.378, 7.651, 6.317], [7.751, 5.384, 13.034], [2.916, 1.73, 10.594], [3.227, 8.516, 6.788], [9.72, 3.793, 11.934], [3.079, 6.344, 17.135], [0.684, 7.554, 14.201], [3.613, 6.975, 6.461], [3.708, 1.65, 14.798], [4.934, 3.857, 9.569], [6.135, 9.835, 6.39], [9.096, 5.943, 10.24], [0.512, 7.299, 9.226], [9.565, 1.866, 13.657], [0.296, 9.447, 7.988], [5.799, 5.492, 6.765], [6.542, 6.211, 12.324], [1.413, 9.984, 10.137], [1.317, -0.143, 23.055], [5.152, 8.611, 22.576], [7.377, -0.128, 17.085], [-0.051, -0.14, 24.528], [1.08, 5.214, 18.97], [9.154, 1.606, 24.156], [1.316, 6.857, 23.054], [9.154, 8.605, 24.158], [8.361, 7.285, 17.456], [0.751, 3.361, 20.851], [3.643, 1.889, 18.653], [5.999, 7.84, 15.91], [5.197, 6.86, 24.534], [4.146, 7.995, 16.371], [8.009, -0.144, 24.584], [4.938, 5.082, 20.505], [2.429, 1.607, 22.772], [10.324, 5.28, 20.453], [2.186, 3.601, 17.124], [2.333, 10.083, 13.75], [-0.05, 6.859, 24.529], [8.009, 3.357, 24.582], [3.901, 8.605, 24.159], [6.566, 6.857, 23.06], [6.26, 3.374, 20.83], [-0.098, 5.112, 22.571], [7.464, 0.038, 19.097], [7.677, 1.607, 22.772], [1.179, 6.849, 20.947], [6.368, -0.054, 20.904], [7.32, 3.42, 18.939], [1.317, 3.357, 23.055], [5.038, 8.617, 20.392], [8.008, 6.856, 24.585], [5.197, -0.142, 24.533], [7.678, 5.108, 22.771], [0.934, 1.74, 18.852], [4.808, 1.612, 20.428], [7.68, 8.606, 22.772], [5.198, 3.358, 24.534], [3.901, 5.106, 24.16], [4.282, 4.361, 15.738], [6.129, 1.603, 18.827], [3.902, 1.605, 24.161], [7.585, 6.723, 19.173], [6.349, 6.796, 20.944], [-0.098, 8.611, 22.572], [5.151, 5.111, 22.577], [3.846, 6.941, 20.654], [-0.051, 3.358, 24.527], [2.756, 3.358, 24.582], [3.635, 3.249, 20.832], [9.309, 10.045, 19.757], [10.309, 1.439, 20.411], [6.211, 5.218, 18.884], [6.566, -0.144, 23.061], [3.873, -0.206, 20.339], [8.566, 1.921, 19.589], [9.18, 7.09, 20.367], [2.757, -0.144, 24.583], [2.522, 6.775, 19.135], [-0.098, 1.612, 22.57], [2.43, 8.607, 22.768], [7.156, 3.298, 16.995], [9.153, 5.106, 24.157], [6.565, 3.357, 23.06], [5.15, 1.612, 22.576], [2.282, 3.363, 19.207], [6.642, 8.612, 19.132], [2.756, 6.856, 24.582], [0.036, 8.6, 20.436], [2.429, 5.107, 22.77], [9.074, 8.758, 13.044], [3.922, 8.332, 18.466], [1.693, 5.256, 15.348], [6.671, 4.932, 14.889], [3.595, 5.426, 11.11], [7.944, 8.635, 15.943], [1.184, 8.363, 18.829], [0.744, 9.047, 12.652], [3.779, 3.621, 13.292], [0.383, 2.636, 15.443], [6.209, 2.961, 14.224], [2.392, -0.092, 18.415], [3.568, 4.963, 19.077], [6.804, 7.806, 12.197], [1.337, 2.911, 13.516], [5.431, 1.954, 16.412], [8.722, 4.801, 19.387], [1.062, -0.141, 20.926], [3.557, 9.957, 16.197], [7.12, 2.014, 12.117]]}, "run_times": ["melt and quench of 2 cells with the learned potential PET-MAD, 64 runs (164 atoms): 2,328 to 7,603 s each on 4 vCPUs (AMD EPYC, Intel Xeon).", "r²SCAN relaxation, 128 runs (164 atoms): 131 to 1,027 s each on 16 vCPUs (AMD EPYC, Intel Xeon).", "HSE06 single point, 4 runs (164 atoms): 417 to 1,067 s each on 16 vCPUs (AMD EPYC, Intel Xeon)."]}